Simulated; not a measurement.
{"material": "rutile TiO₂ with 2 Y for Ti and 2 interstitial H in 8 formula units, in the lowest arrangement found, stress-free", "wanted": "its permittivity, soft modes and gap, as a capacitor's dielectric", "series": ["rutile TiO₂ with 2 M for Ti and 2 interstitial H in 8 formula units, in the lowest arrangement found, stress-free: M changes", "rutile TiO₂ with 2 Y for Ti in 8 formula units, made neutral, in the lowest arrangement found, stress-free: what makes it neutral changes", "rutile TiO₂ with n times 1 Y for Ti and 1 interstitial H, in the lowest arrangement found, stress-free: the share changes"], "method": "Plane-wave PAW DFT in VASP 6.6.1 (a patched build, r10 and r13), at 0 K and without spin, in a neutral periodic cell, Ti₆Y₂H₂O₁₆. It has a cutoff of 600 eV, mostly the GW potentials, a correction for Pulay stress, and 16 k-points, moved a quarter of a step off Γ. The learned potential PET-MAD relaxed all 264 distinct arrangements of the added and missing atoms. It then searched for distortions from 222 shaken starts, and PBEsol relaxed its lowest 4 minima and went on from the lowest. The arrangements had two searches, of which the second and longer favoured symmetric ones, and replaced the first only if PBEsol put it 3 meV per formula unit lower. As the cell repeats, its added Y atoms form endless sheets of sites under 4.7 Å apart. Each functional relaxed the atoms and the lattice itself, and went on downhill wherever a vibration at Γ was unstable, alone or with a strain, whose stiffness was taken from the learned potential. So only distortions with this cell's period were tried. PBEsol had put another form of the rutile cell, with 1.0% less volume, within 1 meV per formula unit of its own, so r²SCAN+rVV10 and the LDA then relaxed it too. Since the functionals then had different forms of the rutile cell, r²SCAN+rVV10, PBEsol and the LDA each relaxed another functional's form too. That gave no minimum of this phase over 0.5 meV per formula unit below the one that each functional already had, which may be such a form itself. Each functional's values are for the lowest minimum of this phase that it reached, to within 0.5 meV per formula unit, and any force constants that it takes from PBEsol are for PBEsol's own relaxation of that form or of its start. Force constants are by central differences: along all 75 directions in PBEsol, and along the soft and polar ones (16 in r²SCAN+rVV10 and 16 in the LDA) in the others, with PBEsol's between the rest. Optical permittivities and Born charges are by perturbation theory, which VASP doesn't have for meta-GGAs. So each permittivity that is labelled r²SCAN+rVV10 has that functional's structure and forces, but PBEsol's optical part and Born charges on that structure. For fields of 1 MV/cm, the atoms are relaxed at fixed strain under the field's forces on their zero-field Born charges, with the symmetry that the field leaves. Gaps are on a finer mesh through Γ. A hybrid's is for the r²SCAN+rVV10 structure, as PBEsol's gap there plus the hybrid's change from it on a coarse mesh. The dielectric-dependent hybrid is PBE0 with its share of exact exchange set to 1 over PBEsol's mean optical permittivity there.", "definitions": "Permittivities are relative and at fixed strain, for one domain with classical ions at 0 K, and have no part from moving walls, hopping defects or carriers. a, b and c are the conventional axes of the ideal rutile structure, as this cell deforms them. Where it shears them, values along a, b and c are along the three perpendicular directions that lie nearest to them. A mean is a third of the trace. A numerical range is for every force constant being 0.1 eV/Å² stiffer or softer, and a permittivity is given as over a value where a direction that carries a dipole is too flat to resolve. The permittivity between two fields is the change in electric displacement over the change in field, each applied to the relaxed cell. An axis's soft mode is the lowest transverse vibration that gives at least a tenth of the ions' permittivity along it, or else the one that gives most. Where several give about a tenth, a slight change in the forces can change which that is. A negative frequency is an imaginary one. A polar distortion is one that allows a polarisation which the ions on their ideal sites wouldn't, and may be only a dopant's off-centring. Shifts are from the nearest ideal sites, less the anions' mean shift. Their polarisation has no part from the electrons, and includes that of the atoms that move around a dopant or vacancy, which isn't ferroelectricity. Space groups hold within 0.012 Å, and coordinations are Hoppe's effective ones. A cell's framework is the bonds of the cations on Ti's sites, up to 1.3 times each one's mean length. The cell counts as its phase while it keeps most of the ideal framework's bonds, gains few others, and keeps roughly its shape, so it may be tilted, distorted, or rebuilt around a dopant.", "known_errors": ["Against measurements, where the first method is judged by marks that were set beforehand. In these checks alone, a cell with any polar distortion counts as having a 1/ε of 0, since none of the measured crystals is ferroelectric.", "1/ε of rutile, anatase, SnO₂ and GeO₂ at room temperature, in r²SCAN+rVV10, PBEsol and the LDA: 7 values are off by a mean 27%, 31% and 21%, or with signs −23%, −31% and −19% (mark 20%). That misses.", "1/ε of rutile, titanates and BaZrO₃ under 50 K, in r²SCAN+rVV10, PBEsol and the LDA: 6 values are off by a mean 32%, 49% and 31%, or with signs −27%, −49% and −2.7% (mark 20%). That misses.", "1/ε between undoped oxides or their axes, in r²SCAN+rVV10, PBEsol and the LDA: 20 changes are off by 23%, 24% and 26% of their mean size (mark 50%); the sign is right in 20, 20 and 20 of 20 (mark 80%). That passes. Scored again afterwards, with each polar cell's own permittivity: 20 changes are off by 24%, 26% and 26% of their mean size; the sign is right in 20, 19 and 20 of 20.", "1/ε with doping or alloying, in rutile, perovskites and MgO, where Al in rutile has only a sign, in r²SCAN+rVV10, PBEsol and the LDA: 7 changes are off by 132%, 122% and 136% of their mean size (mark 50%); the sign is right in 8, 5 and 7 of 10 (mark 80%). That misses. Scored again afterwards, with each polar cell's own permittivity: 7 changes are off by 62%, 72% and 63% of their mean size; the sign is right in 8, 6 and 7 of 10.", "SrTiO₃'s permittivity between ±1 MV/cm at room temperature, from a fit that is probably extrapolated, and which of two directions in rutile a field lowers more, in r²SCAN+rVV10, PBEsol and the LDA: 1 value is off by 39%, 54% and 17%, or with signs 39%, 54% and 17% (mark 30%); the sign is right in 1, 1 and 1 of 1 (mark 100%). That misses.", "Undoped oxides' soft modes at room temperature, in r²SCAN+rVV10, PBEsol and the LDA: 11 values are off by a mean 17%, 27% and 15%, or with signs −14%, −27% and −9% (mark 15%). That misses.", "Undoped oxides' lattice constants at room temperature, in r²SCAN+rVV10, PBEsol and the LDA: 12 values are off by a mean 0.2%, 0.3% and 1.2%, or with signs −0.2%, −0.3% and −1.2% (mark 0.5%). That passes.", "Undoped oxides' optical permittivity, which for the first method is PBEsol's on its structure, in r²SCAN+rVV10, PBEsol and the LDA: 7 values are off by a mean 15%, 16% and 15%, or with signs 15%, 16% and 15% (mark 10%). That misses.", "Undoped oxides' gaps, mostly optical ones, in HSE06, the dielectric-dependent hybrid, r²SCAN+rVV10, PBEsol and the LDA: 18 values are off by a mean 8%, 6%, 29%, 42% and 40%, or with signs −2.6%, 3.0%, −29%, −42% and −40% (mark 10%); 11 changes are off by 38%, 20%, 38%, 48% and 43% of their mean size (mark 50%); the sign is right in 10, 11, 10, 9 and 10 of 11 (mark 80%). That passes.", "Undoped rutile TiO₂ is much too soft here. Its permittivity in r²SCAN+rVV10 is about 270 along a and 440 along c, against a measured 90 and 167 at room temperature, and 115 and 251 at 4 K (Samara and Peercy). So it probably turns polar too readily with strain or dopants. In PBEsol even the stress-free crystal distorts, by its vibration at (½, ½, ¼), which the real one doesn't.", "A ferroelectric cell's permittivity is that of one frozen domain. So a dopant or strain that makes it more polar can lower it here, and yet raise it at room temperature, by bringing the Curie point nearer. No such permittivity has a check against measurements.", "A finer k-mesh moved a soft mode's force constant by up to 0.1 eV/Å² in rutile, anatase and SrTiO₃, which is about 3% of a permittivity of 100, and 30% of one of 1,000. Equivalent axes can differ by as much. Four cases were repeated whole on finer meshes, which moved their gaps by under 1%.", "In the first 63 repeats in Quantum ESPRESSO, with other potentials, PBEsol's 1/ε differed by a median 3%. Soft crystals differed more: KTaO₃'s permittivity was about 330 here and 2,500 there, and BaO's 109 and 75.", "A doped cell is one arrangement, and not an average over them. So the arrangement, and the cell's shape, can decide the sign of a change, and of a trend with the share.", "The learned potential slightly favours polar forms. Of the first 135 cells that were searched again from another seed, two ended lower, by 1 and 4 meV per formula unit. "], "doubts": ["Some of these results are doubtful; see the notes after them."], "static_permittivity_along_a_b_c": {"r²SCAN+rVV10": [40.9, 40.9, 56.8], "PBEsol": [42.0, 42.0, 62.6], "LDA": [54.0, 46.9, 66.1]}, "mean_static_permittivity": {"r²SCAN+rVV10": 46.2, "PBEsol": 48.9, "LDA": 55.7}, "principal_static_permittivities": {"r²SCAN+rVV10": [22.3, 56.8, 59.5], "PBEsol": [23.8, 60.2, 62.6], "LDA": [26.8, 66.1, 74.1]}, "optical_permittivity_along_a_b_c": {"PBEsol on the r²SCAN+rVV10 structure": [5.7, 5.7, 6.15], "PBEsol": [5.68, 5.68, 6.14], "LDA": [6.19, 5.87, 6.42]}, "along each form's most polarisable axis (c in r²SCAN+rVV10 and PBEsol, by PBEsol's values; c in the LDA)": {"static_permittivity's_numerical_range": {"r²SCAN+rVV10": [55.0, 59.0], "PBEsol": [60.3, 65.6], "LDA": [64.2, 68.3]}, "permittivity_between_fields_of_±1_MV_per_cm": {"r²SCAN+rVV10": 56.9, "PBEsol": 62.5, "LDA": 65.8}, "polarisation_gained_in_each_field_uC_per_cm2": {"r²SCAN+rVV10": [4.95, 4.95], "PBEsol": [5.44, 5.44], "LDA": [5.74, 5.74]}, "energy_stored_in_each_field_J_per_cm3": {"r²SCAN+rVV10": [2.47, 2.47], "PBEsol": [2.72, 2.72], "LDA": [2.85, 2.85]}}, "soft_mode_along_a_b_c_per_cm": {"r²SCAN+rVV10": [222, 222, 135], "PBEsol": [218, 218, 130], "LDA": [153, 207, 90]}, "its_share_of_the_ions'_permittivity": {"r²SCAN+rVV10": [0.55, 0.55, 0.3], "PBEsol": [0.54, 0.54, 0.33], "LDA": [0.24, 0.61, 0.1]}, "the_cell's_lowest_and_highest_optical_vibration_per_cm": {"PBEsol": [51, 3493]}, "gap_eV": {"r²SCAN+rVV10": 2.84, "PBEsol": 2.45, "LDA": 2.39, "HSE06": 4.08, "dielectric-dependent hybrid": 4.07}, "dielectric-dependent_hybrid's_share_of_exact_exchange": 0.171, "space_group": {"r²SCAN+rVV10": "Ima2, whose arrangement is itself polar", "PBEsol": "Ima2, whose arrangement is itself polar", "LDA": "Pm, whose arrangement is itself polar"}, "a_b_c_A": {"r²SCAN+rVV10": [4.754, 4.754, 3.128], "PBEsol": [4.758, 4.758, 3.117], "LDA": [4.823, 4.548, 3.086]}, "angles_deg": {"r²SCAN+rVV10": [90.0, 90.0, 94.8], "PBEsol": [90.0, 90.0, 94.9], "LDA": [90.0, 90.0, 86.0]}, "volume_per_formula_unit_A3": {"r²SCAN+rVV10": 35.22, "PBEsol": 35.15, "LDA": 33.76}, "mean_polar_shift_of_Ti_along_a_b_c_A": {"r²SCAN+rVV10": [-0.028, -0.028, 0.0], "PBEsol": [-0.03, -0.03, 0.0], "LDA": [0.04, 0.022, 0.0]}, "polarisation_of_the_ions'_shifts_by_formal_charges_uC_per_cm2": {"r²SCAN+rVV10": 4.9, "PBEsol": 5.1, "LDA": 3.5}, "what_explains_them_in_r²SCAN+rVV10": {"by_element": {"Ti": {"mean_bond_A": 1.936, "shortest_bond_A": 1.8, "coordination": 5.3, "largest_shift_A": 0.35, "mean_PBEsol_born_charge_along_a_b_c_e": [5.6, 5.6, 6.29]}, "Y": {"mean_bond_A": 2.232, "shortest_bond_A": 2.207, "coordination": 6.0, "largest_shift_A": 0.0, "mean_PBEsol_born_charge_along_a_b_c_e": [4.24, 4.24, 4.63]}, "O": {"largest_shift_A": 0.22, "mean_PBEsol_born_charge_along_a_b_c_e": [-2.7, -2.7, -2.99]}, "H": {"mean_bond_A": 0.972, "shortest_bond_A": 0.972, "coordination": 1.0, "largest_shift_A": 0.09, "mean_PBEsol_born_charge_along_a_b_c_e": [0.53, 0.53, 0.38]}}, "framework's_bonds": {"ideal": 48, "lost": 2, "new": 0}, "valence_edge": {"over_the_mean_potential_at_the_oxygen_cores_eV": 122.39, "elements'_shares": {"O": 0.98}}, "conduction_edge": {"over_the_mean_potential_at_the_oxygen_cores_eV": 125.22, "elements'_shares": {"Ti": 0.89, "O": 0.08}}}, "changes": {"from": "rutile TiO₂, stress-free", "1000 over the mean static permittivity": {"r²SCAN+rVV10": 18.5, "PBEsol": 18.4, "LDA": 13.9, "methods_agree_on_the_sign": "yes"}, "the permittivity between fields of ±1 MV/cm along the most polarisable axis": {"r²SCAN+rVV10": -247.1, "PBEsol": -352.5, "LDA": -206.2, "methods_agree_on_the_sign": "yes"}, "the gap, in eV": {"r²SCAN+rVV10": 0.63, "PBEsol": 0.58, "LDA": 0.55, "HSE06": 0.68, "dielectric-dependent hybrid": 1.07, "methods_agree_on_the_sign": "yes"}}, "r²SCAN+rVV10_structure": {"cell_A": [[4.549, 4.549, 0.0], [4.95, -4.95, 0.0], [-4.75, 0.201, -6.256]], "fractional_positions": {"Ti": "0.3680 0.8249 0.7500; 0.8680 0.4251 0.7500; 0.2395 0.2496 0.4886; 0.0009 0.0004 0.0114; 0.7395 0.7391 0.4886; 0.5009 0.5109 0.0114", "Y": "0.1251 0.6250 0.2500; 0.6251 0.1250 0.2500", "O": "0.3873 0.1808 0.7500; 0.3732 0.5677 0.7500; 0.0574 0.7592 0.5304; 0.4743 0.7663 0.5335; 0.1222 0.2992 0.2485; 0.1236 0.9508 0.2515; 0.1908 0.4837 0.9665; 0.8873 0.0692 0.7500; 0.8732 0.6823 0.7500; 0.5574 0.2712 0.5304; 0.9743 0.2673 0.5335; 0.6222 0.4493 0.2485; 0.2770 0.9788 0.9696; 0.6908 0.9827 0.9665; 0.6236 0.8007 0.2515; 0.7770 0.4908 0.9696", "H": "0.0357 0.0949 0.7500; 0.5357 0.1551 0.7500"}}, "notes_on_the_results": {"doubts": ["The rutile cell ends in another form in the LDA than in r²SCAN+rVV10 and PBEsol, so their values are for different structures, in which some distances differ by about 1.5 Å or more, even at one volume.", "The functionals end in different space groups, which adds to their differences."]}, "run_times": ["a search with the learned potential PET-MAD, 2 runs (26 atoms): 200 to 241 s each on 16 vCPUs (Intel Xeon).", "a search with the learned potential PET-MAD, 2 runs (26 atoms): 287 to 404 s each on 32 vCPUs (AMD EPYC).", "PBEsol relaxation in VASP, 14 runs (26 atoms): 166 to 814 s each on 16 vCPUs (AMD EPYC, Intel Xeon).", "PBEsol forces on displaced atoms in VASP, 17 runs (26 atoms): 558 to 1,310 s each on 16 vCPUs (AMD EPYC, Intel Xeon).", "r²SCAN+rVV10 relaxation in VASP, 4 runs (26 atoms): 742 to 1,499 s each on 16 vCPUs (AMD EPYC, Intel Xeon).", "PBEsol permittivity and Born charges by perturbation theory in VASP, 4 runs (26 atoms): 572 to 2,278 s each on 16 vCPUs (AMD EPYC, Intel Xeon).", "r²SCAN+rVV10 forces on displaced atoms in VASP, 14 runs (26 atoms): 454 to 1,261 s each on 16 vCPUs (AMD EPYC, Intel Xeon).", "LDA relaxation in VASP, 5 runs (26 atoms): 224 to 452 s each on 16 vCPUs (AMD EPYC, Intel Xeon).", "LDA forces on displaced atoms in VASP, 9 runs (26 atoms): 173 to 776 s each on 16 vCPUs (AMD EPYC, Intel Xeon).", "r²SCAN+rVV10 relaxation under constant forces in VASP (26 atoms): 1,815 s on 16 vCPUs (AMD EPYC).", "r²SCAN+rVV10 levels on a fine mesh in VASP (26 atoms): 566 s on 16 vCPUs (AMD EPYC).", "PBEsol relaxation under constant forces in VASP (26 atoms): 456 s on 16 vCPUs (AMD EPYC).", "PBEsol levels on a fine mesh in VASP, 3 runs (26 atoms): 293 to 339 s each on 16 vCPUs (AMD EPYC).", "LDA permittivity and Born charges by perturbation theory in VASP (26 atoms): 1,430 s on 16 vCPUs (AMD EPYC).", "LDA relaxation under constant forces in VASP (26 atoms): 422 s on 16 vCPUs (AMD EPYC).", "LDA levels on a fine mesh in VASP (26 atoms): 401 s on 16 vCPUs (AMD EPYC).", "HSE06 single point in VASP, 2 runs (26 atoms): 749 to 868 s each on 32 vCPUs (AMD EPYC).", "dielectric-dependent hybrid single point in VASP (26 atoms): 523 s on 32 vCPUs (Intel Xeon).", "a relaxation with the learned potential PET-MAD (26 atoms): 93 s on 8 vCPUs (Intel Xeon)."]}